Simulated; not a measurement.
{"formula": "C14H20N2O2", "space_group": "P2_1", "property": "relaxed structure and formation energy", "method": {"name": "r²SCAN+rVV10", "program": "dft", "known_error": "On molecular and organic crystals with hydrogen in our tests, none with a Hubbard U, it put 14 formation energies 0.1 eV per atom below their measured enthalpies, and made volumes 5% too small, on average. Its competing phases and elements may have used any of our builds. Put on one zero, their energies agreed within 0.13 meV per atom in nine of ten, but about one magnetic run in fifty ended in another state."}, "notes": ["The hull is built from a list of measured and predicted phases of these elements, in the same method. Most of those were relaxed by a learned potential and then loosely by DFT, which in a few left the potential's cell as it was.", "The formation energy leaves out zero-point energy, which matters with so much hydrogen.", "The cohesive energy is relative to free atoms, and not to free molecules.", "An organic compound can lie far above the hull and still keep, since its bonds change only over high barriers.", "The groups are judged by their atoms' distances, and leave out bonds to metals.", "A label such as C1 counts that element's sites, in the structure's order.", "The formation energy is relative to graphite, H₂ molecules, O₂ molecules and N₂ molecules.", "Our list of phases has no other structure of this formula, so none was compared.", "In a crystal of molecules, the gap in r²SCAN+rVV10 was typically 35 to 45% narrower than by G₀W₀ in our tests."], "structure": {"cell": {"a": 5.859, "b": 6.744, "c": 15.233, "beta": 92.52}, "sites": [["C", "2a", 0.0154, 0, 0.3843], ["C", "2a", 0.0653, 0.4724, 0.5323], ["C", "2a", 0.1173, 0.5985, 0.6802], ["C", "2a", 0.1658, 0.4853, 0.0103], ["C", "2a", 0.2458, 0.5638, 0.2638], ["C", "2a", 0.2796, 0.5457, 0.5131], ["C", "2a", 0.2823, 0.7214, 0.1937], ["C", "2a", 0.333, 0.6707, 0.662], ["C", "2a", 0.3637, 0.1047, 0.674], ["C", "2a", 0.3989, 0.7693, 0.8229], ["C", "2a", 0.4113, 0.6438, 0.5774], ["C", "2a", 0.4136, 0.2892, 0.1065], ["C", "2a", 0.4276, 0.6545, 0.1184], ["C", "2a", 0.4907, 0.7758, 0.7292], ["H", "2a", 0.0373, 0.8934, 0.5172], ["H", "2a", 0.0504, 0.6168, 0.745], ["H", "2a", 0.1143, 0.7699, 0.1676], ["H", "2a", 0.1568, 0.0433, 0.9927], ["H", "2a", 0.1829, 0.9447, 0.3691], ["H", "2a", 0.1362, 0.4461, 0.2361], ["H", "2a", 0.1822, 0.3619, 0.9644], ["H", "2a", 0.1857, 0.6262, 0.976], ["H", "2a", 0.1498, 0.6332, 0.3159], ["H", "2a", 0.2392, 0.0314, 0.6297], ["H", "2a", 0.2606, 0.8755, 0.8301], ["H", "2a", 0.2713, 0.1609, 0.7303], ["H", "2a", 0.344, 0.5239, 0.4481], ["H", "2a", 0.33, 0.6216, 0.8338], ["H", "2a", 0.3649, 0.8527, 0.223], ["H", "2a", 0.3488, 0.1914, 0.2681], ["H", "2a", 0.4249, 0.7697, 0.0681], ["H", "2a", 0.429, 0.2336, 0.6396], ["H", "2a", 0.3949, 0.1351, 0.8589], ["H", "2a", 0.4222, 0.201, 0.4377], ["O", "2a", 0.0485, 0.9796, 0.9503], ["O", "2a", 0.3227, 0.1349, 0.0773], ["N", "2a", 0.3489, 0.4705, 0.0767], ["N", "2a", 0.4496, 0.4708, 0.3037]], "relaxed_in": "r²SCAN+rVV10", "before_relaxation": {"source": "a measured one from the Crystallography Open Database", "space_group": "P2_1", "cell": {"a": 6.022, "b": 6.871, "c": 15.364, "beta": 93.56}, "sites": [["C", "2a", 0.0064, 0, 0.3826], ["C", "2a", 0.071, 0.4693, 0.5359], ["C", "2a", 0.1237, 0.5997, 0.6811], ["C", "2a", 0.1641, 0.4841, 0.0112], ["C", "2a", 0.2547, 0.5597, 0.2643], ["C", "2a", 0.2795, 0.5389, 0.5175], ["C", "2a", 0.2866, 0.7144, 0.1947], ["C", "2a", 0.3337, 0.6685, 0.6639], ["C", "2a", 0.3607, 0.095, 0.6734], ["C", "2a", 0.4036, 0.771, 0.8236], ["C", "2a", 0.4089, 0.6366, 0.5808], ["C", "2a", 0.4105, 0.2909, 0.106], ["C", "2a", 0.4235, 0.6498, 0.1192], ["C", "2a", 0.4892, 0.7742, 0.7305], ["H", "2a", 0.0201, 0.8993, 0.5057], ["H", "2a", 0.0701, 0.6201, 0.7355], ["H", "2a", 0.1377, 0.7542, 0.1677], ["H", "2a", 0.1396, 0.033, 0.9855], ["H", "2a", 0.148, 0.9546, 0.3697], ["H", "2a", 0.1553, 0.4616, 0.2385], ["H", "2a", 0.1719, 0.3759, 0.9697], ["H", "2a", 0.1793, 0.6092, 0.9788], ["H", "2a", 0.1792, 0.6224, 0.3145], ["H", "2a", 0.2576, 0.0251, 0.6348], ["H", "2a", 0.2887, 0.8687, 0.8343], ["H", "2a", 0.2898, 0.1412, 0.7243], ["H", "2a", 0.3311, 0.5197, 0.459], ["H", "2a", 0.3381, 0.6448, 0.834], ["H", "2a", 0.3606, 0.8281, 0.2192], ["H", "2a", 0.3709, 0.2018, 0.2676], ["H", "2a", 0.4096, 0.7533, 0.0778], ["H", "2a", 0.4165, 0.2046, 0.6418], ["H", "2a", 0.4225, 0.1371, 0.8616], ["H", "2a", 0.4469, 0.185, 0.4291], ["O", "2a", 0.0434, 0.977, 0.9504], ["O", "2a", 0.323, 0.1398, 0.0758], ["N", "2a", 0.3444, 0.4696, 0.0776], ["N", "2a", 0.4541, 0.4649, 0.3038]]}}, "values": {"formation_energy_eV_per_atom": -0.18, "energy_above_hull_meV_per_atom": 153, "cohesive_energy_eV_per_atom": 4.65, "band_gap_eV": 3.44, "gap_is_direct": false, "least_direct_gap_eV": 3.49, "density_g_per_cm3": 1.37, "volume_Å3_per_atom": 7.91, "magnetic_order": "none", "covalent_groups_of_non_metals_per_formula_unit": {"C14H20N2O2": 1}, "dimensions_of_bonding": 0, "is_polar": true, "nearest_neighbours_Å": {"H–O": 0.98, "C–H": 1.08, "C–O": 1.24, "C–N": 1.35, "C–C": 1.39}, "neighbours": {"C1, C2, C3, C6 and C11": "1 H at 1.08 to 1.09 Å and 2 C at 1.39 to 1.40 Å (C–C–C 119 to 121°)", "C4": "2 H at 1.09 Å (110° apart), 1 O at 1.42 Å and 1 N at 1.45 Å (O–C–N 110°)", "C5 and C13": "2 H at 1.09 to 1.10 Å (106 to 107° apart), 1 N at 1.46 Å and 1 C at 1.53 Å (N–C–C 114 to 117°)", "C7 and C10": "2 H at 1.09 to 1.10 Å (106 to 108° apart) and 2 C at 1.51 to 1.55 Å (C–C–C 112 to 115°)", "C8": "3 C (1 at 1.39, 1 at 1.40 and 1 at 1.52 Å)", "C9": "3 H (2 at 1.09 and 1 at 1.10 Å) and 1 N at 1.45 Å", "C12": "1 O at 1.24 Å, 1 N at 1.35 Å and 1 C at 1.51 Å", "C14": "1 H at 1.10 Å, 1 N at 1.46 Å and 2 C at 1.52 and 1.55 Å", "H1, H2, H3, H5, H6, H7, H8, H9, H10, H11, H12, H13, H14, H15, H16, H17, H18, H19 and H20": "1 C at 1.08 to 1.10 Å", "H4": "1 O at 0.98 Å, facing 1 O at 1.70 Å (O–H···O 172°)", "O1": "1 H at 0.98 Å and 1 C at 1.42 Å", "O2": "1 C at 1.24 Å", "N1": "3 C (1 at 1.35, 1 at 1.45 and 1 at 1.46 Å)", "N2": "3 C (1 at 1.45 and 2 at 1.46 Å)"}, "lowest_mixture_of_other_formulas": [{"formula": "NH3·H2O", "space_group": "Pbca", "share_of_atoms": 0.368, "formation_energy_eV_per_atom": -0.675}, {"formula": "CH4", "space_group": "I-43m", "share_of_atoms": 0.329, "formation_energy_eV_per_atom": -0.258, "structure_is_from": "the Materials Project"}, {"formula": "C", "share_of_atoms": 0.303}], "energy_above_that_mixture_meV_per_atom": 153}, "measured": ["Measured at 150 K: a = 6.022 Å, b = 6.871 Å, c = 15.364 Å and β = 93.56° (Journal of Organic Chemistry, 2012; COD 4027406). The relaxed volume is 5.2% smaller. In the measured cell, the relaxed fractional coordinates put every atom but H within 0.08 Å of its measured place, and every H within 0.23 Å. A measured place of H is often rough, above all where it was found with X-rays, which hardly see H and put it too near the atom that it is bonded to."], "notes_on_the_results": {"notes": ["DFT reaches this structure both by itself and after a learned potential has taken the relaxation's first steps. No distortion of lower symmetry was looked for, except any that an order of spins or orbitals brings, so the crystal may be unstable against one.", "Its volume ends 5% smaller than in the measured structure from which it began. The calculation leaves out thermal and zero-point expansion.", "The strongest bonds, judged by their lengths, form separate C₁₄H₂₀O₂N₂ groups, and the shortest contact between those is H–O at 1.70 Å. Between atoms other than H it is O–O at 2.67 Å.", "No moments survive from a start with parallel spins.", "The band gap is indirect, from a point near k = (0, 0.3, 0) to a point near k = (0.36, 0, 0.36). The least direct gap lies at a point near k = (0.33, 0, 0.02). Here k is in the reciprocal axes of the conventional cell."]}, "run_times": {"relaxation_and_ground_state": ["The learned potential PET-MAD, first guess at the structure, which DFT may not use (76 atoms): 76 s on 4 vCPUs (AMD EPYC).", "r²SCAN+rVV10 single point, 2 runs (76 atoms, 18 k-points, spin-polarised): 29 to 33 s each on 16 vCPUs (Intel Xeon).", "r²SCAN+rVV10 relaxation, 4 runs (76 atoms): from 12 s (12 k-points, 7 steps) to 85 s (18 k-points, 14 steps) on 16 vCPUs, summing to 2.8 min.", "r²SCAN+rVV10 single point with band energies, 3 runs (76 atoms, 18 k-points): from 28 s (bands at 20 k-points) to 67 s (bands at 59 k-points) on 16 vCPUs (Intel Xeon), summing to 2.2 min.", "Together these used 1.7 vCPU-hours."]}}